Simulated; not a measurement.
{"formula": "InTiVI6", "space_group": "C2", "property": "effective masses", "method": {"name": "r²SCAN+U+rVV10 without spin–orbit coupling or phonons, as the bare bands' conductivity masses, averaged over each edge's carriers at 300 K", "program": "The DFT code and BoltzTraP2 26.3.1"}, "notes": ["A carrier's mass is the harmonic mean over directions.", "The distance to the next band is the least at one k-point, among the states within 0.1 eV of the edge.", "A density-of-states mass is that of one band with both spins which would hold as many carriers.", "Spin–orbit coupling on its heavy atoms can change the masses markedly.", "The moments are held in their order, which a real crystal may have lost at 300 K. Another order, even of nearly the same energy, can halve or double a heavy mass.", "These masses can depend strongly on the U, and with the same U two codes differed by a quarter in one of our tests. Real carriers in such a crystal may hop as small polarons, which are left out.", "Coordinates of k are in the reciprocal axes of the conventional cell.", "The remaining notes are on the crystal's structure and ground state.", "The crystal's structure is within 0.1 Å of space group P312.", "In our tests on five chlorides and bromides, the gap in r²SCAN with a U was up to 1.5 eV too narrow.", "r²SCAN+U+rVV10 can choose the wrong magnetic order, or give one to a crystal that really has none.", "With a U, an order of the d orbitals can distort a crystal far more than it really does."], "caution": "Some of these results are doubtful; see the notes after them.", "structure": {"cell": {"a": 7.353, "b": 12.709, "c": 7.264, "beta": 90.12}, "sites": [["In", "2a", 0, 0, 0], ["Ti", "2b", 0, 0.334, 0.5], ["V", "2b", 0, 0.6696, 0.5], ["I", "4c", 0.1327, 0.5007, 0.7228], ["I", "4c", 0.1823, 0.1864, 0.7232], ["I", "4c", 0.1866, 0.8172, 0.7271]], "relaxed_in": "r²SCAN+U+rVV10 (U = 1.4 eV on Ti and 1 eV on V)", "starting_structure": "a calculated one from the Alexandria database"}, "values": {"electron_mass_mₑ": 5.0, "electron_masses_by_direction_mₑ": {"at 2° from the normal to the ab plane": 3.5, "at 2° from a": 4.6, "along b": 11}, "electron_density_of_states_mass_mₑ": 4.7, "effective_density_of_conduction_states_at_300_K_per_cm3": 2.5e+20, "conduction_bottom_at": "near k = (0.33, 0.96, 0.31)", "distance_to_the_next_conduction_band_of_its_spin_eV": 0.02, "distance_to_the_conduction_bottom_of_the_other_spin_eV": 0.76, "hole_mass_mₑ": 0.53, "hole_masses_by_direction_mₑ": {"along c": 0.48, "along b": 0.56, "along a": 0.57}, "hole_density_of_states_mass_mₑ": 0.44, "effective_density_of_valence_states_at_300_K_per_cm3": 7.4e+18, "valence_top_at": "zone-boundary point k = (0, 0, 0.5)", "distance_to_the_next_valence_band_of_its_spin_eV": 0.3, "distance_to_the_valence_top_of_the_other_spin_eV": 0.01}, "ground_state": {"method": "r²SCAN+U+rVV10", "program": "dft", "energy_above_hull_meV_per_atom": 56, "magnetic_order": "ferromagnetic", "kind_of_order_is_decided_in_this_method": false}, "notes_on_the_results": {"notes": ["HSE06 puts the conduction bottom at zone-boundary point k = (0.5, 0.5, −0.5), so the electrons' masses may differ from these.", "The gap of these bands, 0.84 eV, is well under HSE06's, 1.43, but HSE06 can overstate the gaps of such compounds, so either may be the nearer.", "The remaining notes are on the crystal's structure and ground state.", "The crystal's relaxation began in space group P312 with 9 atoms in the primitive cell, and didn't keep that symmetry.", "The magnetic order is undecided, since the lowest states are too close to rank with confidence.", "The gap depends on the order: in r²SCAN+U+rVV10 and on the same k-points, another state, with opposed spins and no net moment, has a gap that is 0.06 eV wider."], "on_the_method": {"known_error": "We have no test on magnets or on bands as narrow as its electrons', whose masses depend strongly on the functional and the U, and whose real carriers often hop as small polarons."}}, "run_times": {"this_property": ["r²SCAN+U+rVV10 single point with band energies, 7 runs (9 atoms, 192 k-points, spin-polarised): from 15 s (bands at 1 k-point) to 2.1 min (bands at 320 k-points) on 16 vCPUs, summing to 7.9 min.", "BoltzTraP2, band interpolation and Boltzmann transport (9 atoms, 6 bands, 590 irreducible k-points): 12 s on 4 vCPUs (AMD EPYC).", "Together these used 2.1 vCPU-hours."]}}